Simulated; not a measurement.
{"formula": "MgSiO3", "space_group": "R-3", "property": "the elastic constants, and the bulk, shear and Young's moduli", "method": {"name": "small strains, starting from the crystal as relaxed in r²SCAN+D4", "program": "our DFT code", "run_in": "r²SCAN+D4", "as_run": ["Our DFT code strained the relaxed crystal, in r²SCAN+D4."], "in_general": "The cell is strained slightly along each independent direction, its atoms are relaxed, and the elastic constants are read from the stresses, in the ground state's own method and magnetic order. The moduli are Hill's means for a dense polycrystal at 0 K. They say how a perfect crystal gives at first, and nothing of when it yields or breaks. Our DFT code, VASP or ABINIT gives the forces and stresses, and our own scripts fit the constants to them. Outside our DFT code they also relax the atoms, and they correct VASP's stress for its cutoff."}, "notes": ["Our DFT code strained the relaxed crystal, in r²SCAN+D4."], "structure": {"cell": {"a": 4.721, "c": 13.516}, "sites": [["Mg", "6c", 0, 0, 0.1405], ["Si", "6c", 0, 0, 0.3423], ["O", "18f", 0.0113, 0.3804, 0.9262]], "relaxed_in": "r²SCAN+D4", "starting_structure": "a calculated one from the Materials Project"}, "values": {"bulk_modulus_in_GPa": 216, "shear_modulus_in_GPa": 137, "Young's_modulus_in_GPa": 339}, "notes_on_the_results": {"notes": ["Elastic constants in GPa (atoms relaxed under strains of about 1%, x along a and y in the plane of a and b): C₁₁ = 471, C₁₂ = 154, C₁₃ = 83.5, C₃₃ = 383, C₄₄ = 112, C₁₄ = 17.1, C₁₅ = 28.8.", "A polycrystal, by Hill's mean: bulk modulus 216 GPa, shear modulus 137 GPa, Young's modulus 339 GPa, Poisson's ratio 0.24.", "A scan of these strained cells with the program dftd4 found no sharp step in D4."]}, "run_times": {"this_calculation": ["Our DFT code, r²SCAN+D4 relaxation in a fixed cell for the elastic constants, 4 runs (10 atoms, 6×6×6 k-mesh, 5 steps): 10 to 29 s each on 16 vCPUs, summing to 65 s.", "Our DFT code, r²SCAN+D4 relaxation in a fixed cell for the elastic constants (10 atoms, 6×6×6 k-mesh, 3 steps): 9 s on 4 vCPUs (AMD EPYC).", "dftd4, D4 dispersion coefficients under strain (10 atoms): 2 s on 4 vCPUs (AMD EPYC).", "Together these used 18 vCPU-minutes."]}}